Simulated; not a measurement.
{"formula": "C4HClN2S2", "space_group": "P2_1/c", "property": "refractive index and optical absorption", "method": {"name": "r²SCAN+rVV10 by independent particles, moved to HSE06's gap, without excitons, local fields, phonons or spin–orbit coupling", "program": "dft", "known_error": "In our tests on three crystals of molecules or rare-gas atoms the refractive index was 6 to 9% too high, partly because their relaxed cells are denser than the measured ones."}, "notes": ["Local fields, which are strong in a molecule or a molecular ion, would lower the index most along its bonds, and can halve the birefringence.", "The onsets rest on HSE06's gap, which is too narrow in such crystals, and leave out excitons, which lower a real edge and so take back much of that error, or reverse it. In our two tests, that gap lay 0.3 and 0.4 eV above the measured edge of absorption.", "Coordinates of k are in the reciprocal axes of the conventional cell."], "caution": "The crystal's structure or ground state is in some doubt; see the notes after the results.", "structure": {"cell": {"a": 7.537, "b": 11.092, "c": 7.941, "beta": 106.38}, "sites": [["C", "4e", 0.0788, 0.2111, 0.3482], ["C", "4e", 0.1747, 0.0776, 0.9428], ["C", "4e", 0.1992, 0.1999, 0.9561], ["C", "4e", 0.2982, 0.0023, 0.0605], ["H", "4e", 0.062, 0.0382, 0.8414], ["N", "4e", 0.1089, 0.0974, 0.375], ["N", "4e", 0.4041, 0.5552, 0.664], ["S", "4e", 0.2869, 0.0592, 0.5357], ["S", "4e", 0.3816, 0.2333, 0.6121], ["Cl", "4e", 0.1121, 0.7429, 0.8149]], "relaxed_in": "r²SCAN+rVV10", "starting_structure": "a measured one from the Crystallography Open Database"}, "values": {"refractive_index_at_long_wavelengths": 2.11, "electronic_permittivity": 4.44, "refractive_index_at_589_nm": 2.48, "refractive_index_at_589_nm_by_polarisation": {"at 29° from a": 1.77, "at 45° from c": 2.36, "along b": 3.11}, "birefringence_at_long_wavelengths": 0.802, "birefringence_at_589_nm": 1.339, "abbe_number": null, "onset_of_direct_absorption_at_1_per_μm_eV": 2.34, "onset_above_band_gap_eV": 0.01, "onset_of_direct_absorption_at_10_per_μm_eV": 2.44, "direct_absorption_at_589_nm_per_μm": 0, "efficiency_of_an_ideal_solar_cell_0.5_μm_thick_by_direct_absorption_percent": 15.4}, "ground_state": {"method": "r²SCAN+rVV10", "program": "dft", "energy_above_hull_meV_per_atom": 377, "magnetic_order": "none"}, "notes_on_the_results": {"notes": ["Every transition is moved up by 0.63 eV, which makes the least direct gap 2.34 eV, as in HSE06. That is also its band gap.", "The transition across r²SCAN+rVV10's least direct gap, at a point near k = (0.5, 0.46, 0), is weak: its Kane energy 2|p|²/m is 0.84 eV, as a mean over polarisations. Several states lie at each end, and the Kane energy is summed over those at one end. The first transition at that point whose mean Kane energy is 1 eV or more lies 2.77 eV higher. But absorption is strong just above that gap, so the transition across the least direct gap doesn't describe the edge.", "Some polarisation reaches 1 per μm at 2.34 eV, and at 2.53 eV all of them do, a spread of 0.19 eV. The first polarisation lies along b and the last at 11° from a, 90° apart.", "Up to 9 eV, the mean ε₂, smoothed by 0.1 eV, has 5 peaks, of which the lowest in energy and the most prominent are 8.1 at 2.9 eV, 3.3 at 6.2 eV, 3.3 at 7.3 eV and 5.5 at 8.5 eV.", "The mean index rises by 0.6894 from 656 to 486 nm, for an Abbe number of 2.1, which doesn't count, since the crystal absorbs at or near those wavelengths.", "Sunlight (AM1.5G) offers 8.4 mA/cm² above the band gap of 2.34 eV, of which a film 500 nm thick on a mirror, with no reflection at its front, absorbs 8.2. With only the radiative loss of a perfect absorber with that gap, a film's efficiency would be 15.4%.", "The remaining notes are on the crystal's structure and ground state.", "In our tests on crystals of molecules, so narrow a gap in r²SCAN+rVV10 was typically 25 to 40% narrower than HSE06's, which may itself be too narrow."]}, "run_times": {"this_property": ["HSE06 single point with band energies (40 atoms, 20 k-points, bands at 8 k-points): 28 s on 32 vCPUs (AMD EPYC).", "r²SCAN+rVV10 single point with independent-particle optics (40 atoms, 36 k-points, 18-point k-mesh for the optics, 222 bands, k·p interpolation between the k-points): 33 s on 16 vCPUs (AMD EPYC).", "r²SCAN+rVV10 single point with independent-particle optics (40 atoms, 36 k-points, 1 k-point for the optics, 59 empty bands): 32 s on 16 vCPUs (AMD EPYC).", "Together these used 32 vCPU-minutes."]}}